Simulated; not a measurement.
{"film": "amorphous Ga–Zn oxide (Ga:Zn = 1:2)", "defect": "one added H", "method": "Plane-wave PAW DFT in VASP 6.6.1, with the potentials In_d, Ga_d_GW, Zn, O and H, at 450 eV, in a periodic amorphous cell of about 72 metal atoms, made self-consistent at the one k-point (¼, ¼, ¼). Each run begins with a rough one in PBEsol, which in a charged cell gives a BRMIX warning, as it starts from neutral atoms. Every run is a single point at a structure that r²SCAN relaxed in our DFT code, in a cell that a learned potential had quenched. A defect's structure is a minimum from a search about one site. It needn't be the lowest there, nor its charge the stable one. The cell has one defect for about 100 O, and a uniform background cancels any charge. Its O are matched to the perfect film's by the least movement, which also names any vacant site, and a distance from the defect is from the nearest of that site and its H. r²SCAN and LAK are meta-GGAs, and HSE06 is a screened hybrid. A shift is a core electron's binding energy, as XPS sees it, less its element's mean in the perfect cell. An initial-state shift has no hole, and is that of the depth of r²SCAN's 1s level, for the metals too. A shift with the hole comes from the cost in total energy of taking an electron from one atom's O 1s, In 3d, Ga 2p or Zn 2p shell and out of the cell, while the valence electrons relax, without spin, and the atoms and the other core electrons are held. That cost less the 1s level's depth is set against its mean over eight O, or two atoms of that metal, drawn at random from the perfect cell, and the difference is added to the initial-state shift. A defect's cell is aligned with the perfect one on the levels of the half of the atoms that lie furthest from the defect. The atoms described are any hydroxyl's O, the nearest metal to any H on metal and, where electrons are trapped, the nearby metal or pair of metals whose spheres gain most s electrons in r²SCAN. Beside an H, those must also match the metals that hold the electrons in our DFT code. If that leaves no O or no metal, the most changed one is added, which is that within 4 Å whose 1s level the defect moves most, up or down. In, Ga and Zn count as bonded to O within 2.65, 2.35 and 2.5 Å, and to H within 2.45, 2.2 and 2.25, and H to O within 1.3.", "film's_making": "The film is modelled by 7 cubic, periodic and stoichiometric cells of 156 atoms, with no surface and no hydrogen of their own. A learned potential cooled each from a melt, at 30 K/ps from 1,900 to 700 K, at no pressure. Most compositions were cooled more slowly, but those like this one then tend to crystallise. 1 more of this film's cells was dropped for beginning to crystallise. r²SCAN relaxed the cells to zero pressure, though a cube keeps a shear stress of about 1 GPa, and aged them: it put a vacancy (neutral, and +2) or a proton at each O, or a hydride beside each metal atom, relaxed, undid that and relaxed again, and kept any form that was over 0.04 eV lower with no O–O or metal–metal bond. A wider search can still find lower ones. A sputtered or ALD film isn't made so, and its structure may differ.", "known_errors": "An initial-state shift can have the wrong sign beside a defect: in our first 450 or so defects, r²SCAN's hole added 0.4 to 1.0 eV at a hydroxyl, and took 0.3 to 1.0 eV from a metal with trapped electrons, 0.2 ± 0.1 from a hydride's metal and 0.1 ± 0.2 from an O beside a vacancy. Beside a charged defect that was alone, with no free carriers, the shifts would be roughly 0.2 eV higher for each positive charge and lower for each negative one, which can be 100% of them, and that isn't added. The few drawn atoms leave the zero of the shifts with a hole unsure by about 0.04 eV, or 8% of a shift of 0.5 eV. In five defects' cells, a cutoff of 600 eV or four k-points moved r²SCAN's shifts by at most 0.01 eV, or 2% of their mean size. Between gases, such shifts were within about 5% of those of PySCF with all electrons, though each metal had only two or three gases. No larger cell was tried, and no second code has repeated a film.", "lab_check": "Against hydroxyls' measured O 1s shifts in eight crystalline hydroxides and oxyhydroxides, r²SCAN's were 14% (0.16 eV) off on average, mostly too small, which passes our bar of 25%. LAK's and HSE06's were 12% off. In amorphous InGaZnO₄, ZnGa₂O₄ and ZnAl₂O₄, seven separations of O 1s from a metal's line, less the same in that metal's own oxide, were 92% (0.23 eV) off in r²SCAN, which misses that bar, though the sources themselves scatter by 0.1 to 0.3 eV. The shifts of metal–metal bonds in GaSe and InSe had the right sign and were 33% too small, but are too few for a test. No shift at a vacancy or a hydride was checked.", "series": "XPS shifts: added H atoms in amorphous Ga–Zn oxide (Ga:Zn = 1:2)", "cell": {"name": "cell 2, site 95", "atoms_with_no_defect": "Ga24 Zn48 O84", "side_Å": 12.45, "film's_density_g/cm³": 5.14}, "charge": "−1", "hydrogen_is": "a hydroxyl", "atoms_within_4_Å_of_the_defect_or_described_below,_by_their_numbers_in_this_cell,_xyz_in_Å": "H 156: 0.00 0.00 0.00; O 146: -0.81 0.58 0.05; O 129: 1.61 -0.21 -0.12; Ga 0: -2.36 -0.34 0.46; Zn 38: 1.58 0.94 -1.69; Zn 52: 0.16 2.45 0.57; Zn 43: 1.77 -0.16 1.86; O 98: -1.74 -2.09 0.01; O 132: 0.78 1.49 2.18; O 81: -0.18 1.25 -2.66; Zn 59: -1.45 2.18 -1.45; Zn 53: -0.26 -2.77 -1.15; Ga 21: 2.53 -1.77 -0.26; O 79: 0.42 -1.68 -2.57; O 92: -2.03 -0.09 2.40; O 106: 1.67 2.69 -0.71; Ga 11: -0.71 0.98 3.12; O 84: -2.99 0.74 -1.37; O 95: 1.09 -1.90 2.57; O 96: 1.35 -3.20 -0.03; Ga 2: -0.51 -0.42 -3.43; Zn 33: -1.80 4.03 0.49", "about_this_form": ["In r²SCAN this form's highest filled level lies over the conduction edge or within 0.3 eV of it, so in a larger cell the band may take its electrons.", "Its H is bonded as at charge +1, and metals nearby trap the two further electrons. Except in Ga-rich films with no In, such forms nearly always lie over their site's form at +1 in HSE06, even with the Fermi level at the conduction edge."], "atoms": [{"line": "O 1s of atom 146", "is": "a hydroxyl's O", "neighbours_(and_how_many_O_each_metal_has)": "Ga at 1.86 Å (5 O), Zn at 2.17 Å (4 O), Zn at 2.28 Å (4 O); H at 0.993 Å", "from_the_defect_Å": 0.99, "in_the_perfect_film": "Ga at 1.92 Å (5 O), Zn at 1.93 Å (4 O), Zn at 1.94 Å (4 O)", "moved_from_there_Å": 1.11, "initial-state_shift_in_r²SCAN_eV": -0.16, "of_which_the_change_from_the_perfect_film_eV": 0.02, "shift_with_the_hole_eV": {"r²SCAN": 0.31, "LAK": 0.38, "HSE06": 0.28}}, {"line": "Zn 2p of atom 33", "is": "a metal with a share of the trapped electrons", "neighbours": "O at 2.08, 2.10, 2.14 and 2.20 Å; nearest metal Zn at 2.52 Å", "from_the_defect_Å": 4.44, "in_the_perfect_film": "O at 1.98, 2.00, 2.01 and 2.01 Å; nearest metal Ga at 2.72 Å", "moved_from_there_Å": 0.44, "s_electrons_gained_in_r²SCAN": 0.05, "initial-state_shift_in_r²SCAN_eV": 0.24, "of_which_the_change_from_the_perfect_film_eV": 0.28, "shift_with_the_hole_eV": {"r²SCAN": -0.43, "LAK": -0.47, "HSE06": -0.55}}], "other_atoms_within_4_Å": {"columns": "the atom (and its neighbours), its distance from the defect in Å, its initial-state shift in r²SCAN, and the change in that from the perfect film, in eV", "rows": ["O 129 (GaZn2) 1.63 -0.26 0.13", "Ga 0 (5 O) 2.43 0.20 -0.25", "Zn 38 (4 O) 2.50 -0.02 0.11", "Zn 52 (4 O) 2.52 0.36 0.22", "Zn 43 (5 O) 2.57 -0.10 0.10", "O 98 (Ga2Zn) 2.71 0.24 -0.15", "O 132 (GaZn2, was GaZn3) 2.76 -0.31 -0.49", "O 81 (Ga2Zn2) 2.95 0.12 -0.09", "Zn 59 (4 O) 2.99 0.42 0.19", "Zn 53 (4 O) 3.01 0.05 -0.13", "Ga 21 (4 O) 3.10 0.02 -0.01", "O 79 (GaZn2) 3.10 -0.20 -0.08", "O 92 (Ga2Zn) 3.14 0.10 -0.12", "O 106 (GaZn3) 3.25 0.27 -0.18", "Ga 11 (4 O) 3.35 -0.07 -0.13", "O 84 (Ga2Zn2) 3.37 0.18 0.17", "O 95 (GaZn2) 3.37 -0.45 0.08", "O 96 (GaZn3) 3.47 0.22 -0.03", "Ga 2 (4 O) 3.49 0.08 -0.11"]}, "initial-state_shifts_in_r²SCAN_of_the_cell's_83_O_other_than_a_hydroxyl's": {"mean_change_from_the_perfect_film_of_the_10_within_4_Å_eV": -0.08, "greatest_eV": {"here": 0.79, "at_the_same_sites_in_the_perfect_film": 0.9}, "number_over_+0.8_eV": {"here": 0, "at_the_same_sites_in_the_perfect_film": 3}}, "rough_addition_to_the_shifts_beside_the_defect_if_it_were_alone,_with_no_background_or_free_carriers,_as_a_point_charge_in_the_film's_calculated_static_permittivity_eV": -0.26, "mean_seconds_for_one_hole_on_16_vCPUs,_with_the_last_two_starting_from_r²SCAN's_orbitals": {"the start in PBEsol": 263, "r²SCAN": 343, "LAK": 366, "HSE06": 2608}, "run_times": ["r²SCAN ground state, with core levels and field gradients, in VASP, 2 runs (156 to 157 atoms): 335 to 499 s each on 16 vCPUs (Intel Xeon).", "single points with a core hole in r²SCAN, then LAK, then HSE06, in VASP, 2 runs (157 atoms): 2,667 to 4,497 s each on 16 vCPUs (AMD EPYC, Intel Xeon).", "LAK ground state, with core levels and field gradients, in VASP (157 atoms): 662 s on 16 vCPUs (AMD EPYC).", "HSE06 ground state, with core levels and field gradients, in VASP (157 atoms): 2,973 s on 16 vCPUs (AMD EPYC)."]}